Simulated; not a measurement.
{"subject": "Diffusion of one In adatom at a B step (with a triangular microfacet) of Co(0001)", "series": ["Adatoms at a B step (with a triangular microfacet) of Co(0001), in which the adatom changes", "In adatoms at a B step (with a triangular microfacet) of metals' close-packed faces, in which the substrate's metal changes"], "substrate": "The cell has Co₁₀₈ and one adatom, in 7.55 × 17.90 Å at 90°, and is 24.6 Å high. It was cut from the hcp crystal (a = 2.516 Å in RPBE, and r²SCAN+rVV10's c/a of 1.626), with close-packed rows along x, and its lowest 54 atoms are held. The slab is the vicinal (1 0 -1 8) face, whose straight steps have no kinks and lie only four or five rows apart. In RPBE the slab's moments of over 0.3 μB are all parallel. The clean slab was relaxed in each semilocal method, also from one random shake, which found nothing lower by over 0.02 eV. No other reconstruction was tried, whatever the real face does.", "method": {"RPBE": "Plane-wave PAW in the DFT code, with a cutoff of 420 eV (the middle of a smooth one), 4 × 2 k-points shifted off Γ, Gaussian smearing of 0.15 eV extrapolated to zero, and a dipole correction. Spin is collinear, with a free moment. Each site and saddle is converged to 0.03 eV/Å on DFT's own forces, and each saddle's DFT curvature along its path is negative or nearly zero, unless a doubt says otherwise. Forces had an SCF tolerance of 1e-6 eV an atom, which is looser than the default. Each energy had the default, and the program's search for lower electronic states. In a magnetic slab that search keeps the order of the slab's moments.", "r²SCAN+rVV10": "Converged in the same way at its own lattice constant (-2.1%), with a cutoff of 510 eV. RPBE's points didn't give its barriers, so it had a search of its own, from those paths.", "search": "The learned potential PET-OMat-S v1.0.0, corrected to this case's 49 RPBE points, proposed the structures. From 16 unlike places it found 6 sites and traced 7 paths between sites, and 2 exchanges with one surface atom, of which DFT followed the lowest if it came within about 0.6 eV of the hops. Every energy here is DFT's, but which sites a saddle joins, and the stability of each point in other directions, rest on that corrected potential.", "left_out": "The energies have no zero-point or thermal part, and no spin–orbit coupling. The cell is neutral, and the surface has no defects but those named."}, "known_errors": ["Against 5 measured barriers along steps, r²SCAN+rVV10's median error is 35% (0.27 eV), and against 10 measured Ehrlich–Schwoebel barriers it is 0.15 eV (120% of their mean size), with 0.68 eV the worst. PBEsol's are 39% and 136%, and RPBE's 30% and 98%. Always guessing the median measured value would err by 18% and 0.05 eV (44%), so both miss our marks. It was noticed afterwards that one measured descent probably counts from a trap at the step's brink. Counted so, r²SCAN+rVV10's median error falls to 0.10 eV (85%), which still misses. Real steps have kinks, at which descent can be easier. On flat faces, mostly of metals, r²SCAN+rVV10's barriers have a median error of 26% against 87 measurements, which misses our mark of 20%.", "Against 26 measured adsorption energies of metal atoms, nearly all on metals, r²SCAN+rVV10's median error is 26% (0.53 eV; always guessing the measured median gives 15%), and it binds too strongly in 21. That misses our mark of 10%.", "A harder search from other starts, begun on another potential, was made for 7 random cases of this sort (1 slower one had not ended, and may do worse). It changed none of 27 barriers by over 0.03 eV, and 1 more had a value in only one of the searches. Rearranged structures are only met by chance, and it met one over 0.1 eV below the usual search's lowest in none of those cases.", "In 4 random cases at steps, one more layer with a finer k-mesh and more vacuum changed barriers by a mean of 0.02 eV (4% of their mean size) and at most 0.05 eV, and adsorption energies by a mean of 0.01 eV (1% or less of their mean size) and at most 0.01 eV. It changed one case's Ehrlich–Schwoebel barriers by more, from +0.09 to -0.06 eV by a hop, and from -0.07 to -0.16 by exchange. Wider terraces weren't tried. "], "meanings": "An adsorption energy is from the clean slab and the free atom, and is negative where the atom binds. The terrace's hop runs along the step, between the first and second rows behind the edge's own. A barrier for descending counts from the lowest site at the brink, or from the terrace's if the brink has none. An Ehrlich–Schwoebel barrier is the descent's saddle less that of the terrace's hop. In an exchange the adatom takes the place of an atom of the edge, and pushes it out to the step's foot. Exchange on the terrace and along the foot isn't covered, though on some (100) faces it is the terrace's easier move.", "energies_eV": {"barrier for hopping on the terrace": {"RPBE": 0.03, "r²SCAN+rVV10": 0.061}, "barrier for hopping along the step's foot": {"RPBE": 0.126, "r²SCAN+rVV10": 0.171}, "barrier for descending by a hop": {"RPBE": 0.201, "r²SCAN+rVV10": 0.424}, "Ehrlich–Schwoebel barrier, by a hop": {"RPBE": 0.295, "r²SCAN+rVV10": 0.363}, "barrier for descending by exchange": {"RPBE": 0.456, "r²SCAN+rVV10": 0.28}, "Ehrlich–Schwoebel barrier, by exchange": {"RPBE": 0.55, "r²SCAN+rVV10": 0.219}, "energy at the step's foot, from the terrace": {"RPBE": -0.272, "r²SCAN+rVV10": -0.444}, "adsorption energy at the step's foot": {"RPBE": -2.738, "r²SCAN+rVV10": -3.613}}, "rates_per_second": {"about": "At 25, 100, 250 and 400 °C, for crossing one copy of that saddle from the site that its barrier counts from, by transition-state theory with no tunnelling or recrossing. Every method takes RPBE's prefactors, which treat the adatom alone, on a held slab, as a quantum harmonic oscillator. The prefactors haven't been checked against measurements, and an error of 0.1 eV in a barrier changes a rate 49-fold at 25 °C and 5.6-fold at 400 °C.", "hopping on the terrace": {"prefactor": "6.8e11, 6.8e11, 6.8e11, 6.8e11 (from vibrations of 0.7, 1.0 and 2.7 THz at the site, and 1.1 and 2.7 THz across the saddle)", "RPBE": "2.1e11, 2.7e11, 3.5e11, 4.1e11", "r²SCAN+rVV10": "6.3e10, 1.0e11, 1.8e11, 2.4e11"}, "hopping along the step's foot": {"prefactor": "1.2e12, 1.2e12, 1.2e12, 1.2e12 (from vibrations of 1.4, 2.3 and 2.7 THz at the site, and 2.5 and 2.8 THz across the saddle)", "RPBE": "8.9e9, 2.4e10, 7.4e10, 1.4e11", "r²SCAN+rVV10": "1.5e9, 5.9e9, 2.7e10, 6.3e10"}, "descending by a hop": {"prefactor": "3.7e11, 3.7e11, 3.7e11, 3.7e11 (from vibrations of 0.4, 0.9 and 2.8 THz at the site, and 1.1 and 2.9 THz across the saddle)", "RPBE": "1.5e8, 7.2e8, 4.3e9, 1.2e10", "r²SCAN+rVV10": "2.5e4, 7.0e5, 3.1e7, 2.5e8"}, "descending by exchange": {"prefactor": "6.8e11, 6.8e11, 6.8e11, 6.8e11 (assumed to be that for hopping on the terrace, so these rates may be tenfold off or more)", "RPBE": "1.3e4, 4.7e5, 2.8e7, 2.6e8", "r²SCAN+rVV10": "1.3e7, 1.1e8, 1.4e9, 5.5e9"}}, "sites_and_saddles_in_RPBE": {"terrace site": {"nearest_neighbours_A": "2 Co at 2.73, 1 Co at 2.83", "distance_beyond_the_edge's_row_A": -2.7, "height_over_the_edge's_row_A": 2.42, "most_displaced_atom_of_the_slab": "Co, by 0.02 Å", "adatom's_Bader_charge_e": 0.33, "adatom's_Hirshfeld_moment_muB_along_the_top_layer's": -0.13, "change_in_the_work_function_eV": -0.23, "atoms_around_the_adatom_A": "In 0.00 0.00 0.00; Co -1.27 1.10 -2.15; Co 1.28 1.10 -2.15; Co 0.00 -1.02 -2.64; Co 0.00 3.17 -1.74; Co -2.51 -1.01 -2.64; Co 2.51 -1.01 -2.64"}, "saddle on the terrace": {"energy_over_the_terrace_site_eV": 0.03, "nearest_neighbours_A": "1 Co at 2.70, 1 Co at 2.72, 1 Co at 3.05", "distance_beyond_the_edge's_row_A": -3.29, "height_over_the_edge's_row_A": 2.44, "most_displaced_atom_of_the_slab": "Co, by 0.04 Å", "adatom's_Bader_charge_e": 0.34, "adatom's_Hirshfeld_moment_muB_along_the_top_layer's": -0.16, "change_in_the_work_function_eV": -0.22, "adatom's_rough_share_of_the_motion_along_the_path": 0.99, "atoms_around_the_adatom_A": "In 0.00 0.00 0.00; Co -0.44 1.70 -2.05; Co 0.85 -0.45 -2.54; Co -1.67 -0.44 -2.51; Co 2.07 1.65 -2.02; Co -2.94 1.66 -2.03; Co -0.42 -2.55 -3.01; Co 0.83 3.76 -1.63"}, "site at the brink": {"energy_over_the_terrace_site_eV": 0.124, "nearest_neighbours_A": "1 Co at 2.66, 1 Co at 2.83, 1 Co at 2.85", "distance_beyond_the_edge's_row_A": -0.89, "height_over_the_edge's_row_A": 2.39, "most_displaced_atom_of_the_slab": "Co, by 0.03 Å", "adatom's_Bader_charge_e": 0.31, "adatom's_Hirshfeld_moment_muB_along_the_top_layer's": -0.09, "change_in_the_work_function_eV": -0.22, "atoms_around_the_adatom_A": "In 0.00 0.00 0.00; Co 0.04 -0.70 -2.56; Co -1.23 1.42 -2.12; Co 1.29 1.41 -2.11; Co -2.47 -0.67 -2.53; Co 2.54 -0.67 -2.53"}, "saddle of the descent by a hop": {"energy_over_the_terrace_site_eV": 0.325, "nearest_neighbours_A": "2 Co at 2.69", "distance_beyond_the_edge's_row_A": 1.18, "height_over_the_edge's_row_A": 2.04, "most_displaced_atom_of_the_slab": "Co, by 0.03 Å", "adatom's_Bader_charge_e": 0.34, "adatom's_Hirshfeld_moment_muB_along_the_top_layer's": -0.13, "change_in_the_work_function_eV": -0.29, "adatom's_rough_share_of_the_motion_along_the_path": 0.97, "atoms_around_the_adatom_A": "In 0.00 0.00 0.00; Co -1.27 -0.70 -2.27; Co 1.27 -0.70 -2.27; Co 0.00 -2.77 -2.66; Co 0.00 0.57 -3.90; Co -3.77 -0.67 -2.22"}, "saddle of the descent by exchange": {"energy_over_the_terrace_site_eV": 0.58, "nearest_neighbours_A": "1 Co at 2.66, 2 Co at 2.71", "distance_beyond_the_edge's_row_A": -0.7, "height_over_the_edge's_row_A": 1.99, "most_displaced_atom_of_the_slab": "Co, by 0.95 Å, with its neighbours 2 Co at 2.30, 2 Co at 2.63, 1 Co at 2.64, 1 In at 2.66 Å", "adatom's_Bader_charge_e": 0.23, "adatom's_Hirshfeld_moment_muB_along_the_top_layer's": -0.08, "change_in_the_work_function_eV": -0.17, "adatom's_rough_share_of_the_motion_along_the_path": 0.26, "atoms_around_the_adatom_A": "In 0.00 0.00 0.00; Co -0.01 2.08 -1.66; Co 1.25 -0.97 -2.19; Co -1.26 -0.96 -2.19; Co 2.44 1.13 -1.75; Co -2.46 1.13 -1.75; Co -0.01 0.26 -3.91; Co -0.01 -3.07 -2.68"}, "site at the step's foot": {"energy_over_the_terrace_site_eV": -0.272, "nearest_neighbours_A": "1 Co at 2.76, 1 Co at 2.77, 1 Co at 2.81, 1 Co at 2.82, 1 Co at 2.88", "distance_beyond_the_edge's_row_A": 2.48, "height_over_the_edge's_row_A": 0.42, "most_displaced_atom_of_the_slab": "Co, by 0.03 Å", "adatom's_Bader_charge_e": 0.28, "adatom's_Hirshfeld_moment_muB_along_the_top_layer's": -0.11, "change_in_the_work_function_eV": -0.05, "atoms_around_the_adatom_A": "In 0.00 0.00 0.00; Co -1.27 1.05 -2.21; Co 1.30 1.04 -2.21; Co -1.25 -2.33 -0.95; Co 1.28 -2.32 -0.95; Co 0.02 -1.08 -2.67; Co 0.01 3.12 -1.72; Co -2.50 -1.08 -2.63; Co 2.53 -1.08 -2.63"}, "saddle along the step's foot": {"energy_over_the_terrace_site_eV": -0.146, "nearest_neighbours_A": "1 Co at 2.61, 1 Co at 2.64", "distance_beyond_the_edge's_row_A": 2.5, "height_over_the_edge's_row_A": 0.51, "most_displaced_atom_of_the_slab": "Co, by 0.12 Å", "adatom's_Bader_charge_e": 0.33, "adatom's_Hirshfeld_moment_muB_along_the_top_layer's": -0.11, "change_in_the_work_function_eV": -0.08, "adatom's_rough_share_of_the_motion_along_the_path": 0.98, "atoms_around_the_adatom_A": "In 0.00 0.00 0.00; Co 0.00 1.11 -2.36; Co 0.00 -2.43 -1.03; Co 1.25 -1.07 -2.69; Co -1.25 -1.07 -2.69; Co 2.51 1.03 -2.28; Co -2.51 1.03 -2.28; Co 2.50 -2.32 -1.04; Co -2.50 -2.32 -1.04; Co 1.26 3.15 -1.82; Co -1.26 3.15 -1.82"}}, "clean_surface": {"work_function_eV": {"RPBE": 4.44, "r²SCAN+rVV10": 4.71}, "largest_Hirshfeld_moment_of_an_atom_muB": {"RPBE": 1.9, "r²SCAN+rVV10": 2.01}}, "free_atom": {"moment_muB": {"RPBE": 1.0, "r²SCAN+rVV10": 1.0}}, "run_times": ["r²SCAN+rVV10 relaxation of a bulk metal in the DFT code (2 atoms): 14 s on 8 vCPUs (AMD EPYC).", "r²SCAN+rVV10 relaxation of a clean slab (108 atoms): 947 s on 16 vCPUs (AMD EPYC).", "RPBE relaxation of a bulk metal in the DFT code (2 atoms): 13 s on 8 vCPUs (AMD EPYC).", "RPBE relaxation of a clean slab, 2 runs (108 atoms): 73 to 461 s each on 16 vCPUs (AMD EPYC).", "search for sites and paths on the learned potential PET-OMat-S v1.0.0 (109 atoms): 216 s on 8 vCPUs (Intel Xeon).", "RPBE single points that steer the search in the DFT code, 12 runs (109 atoms): 15 to 23 s each on one H100.", "search for sites and paths on the learned potential PET-OMat-S v1.0.0, corrected to the DFT points so far, 10 runs (109 atoms): 269 to 800 s each on 8 vCPUs (AMD EPYC, Intel Xeon).", "RPBE points that settle a minimum, and its search for lower states, in the DFT code, 4 runs (109 atoms): 36 to 39 s each on one H100.", "RPBE points that settle a saddle, and its search for lower states, in the DFT code, 5 runs (109 atoms): 40 to 64 s each on one H100.", "RPBE single point of a clean slab, with the search for lower states, in the DFT code (108 atoms): 435 s on 16 vCPUs (AMD EPYC).", "RPBE states of a free atom in the DFT code (1 atoms): 86 s on 8 vCPUs (AMD EPYC).", "RPBE single points for the adatom's vibrations in the DFT code, 6 runs (109 atoms): 33 to 49 s each on one H100.", "r²SCAN+rVV10 single point of a clean slab, with the search for lower states, in the DFT code (108 atoms): 1,013 s on 16 vCPUs (AMD EPYC).", "r²SCAN+rVV10 states of a free atom in the DFT code (1 atoms): 201 s on 8 vCPUs (AMD EPYC).", "r²SCAN+rVV10 points that settle a minimum, and its search for lower states, in the DFT code, 8 runs (109 atoms): 51 to 171 s each on one H100.", "r²SCAN+rVV10 points that settle a saddle, and its search for lower states, in the DFT code, 5 runs (109 atoms): 80 to 137 s each on one H100.", "r²SCAN+rVV10 single points that steer the search in the DFT code, 2 runs (109 atoms): 20 to 22 s each on one H100."]}